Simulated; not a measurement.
{"formula": "LiTaSe2", "space_group": "P6_3/mmc", "property": "refractive index and optical absorption", "method": {"name": "r²SCAN by independent particles, moved to HSE06's gap, without excitons, local fields, phonons or spin–orbit coupling", "program": "dft", "known_error": "In our tests on 54 crystals with direct gaps over 1.2 eV, it missed the refractive index measured below the gap by 3% on average, while Abbe numbers were about a quarter too high, and absorption near the edge was often only half the measured."}, "notes": ["The onsets share the error of HSE06's gap. In our tests on 150 semiconductors to which it gave 1 to 4 eV, HSE06 missed the measured gap by 0.3 eV on average, and was up to about 1 eV too narrow in ionic ones."], "caution": "Some of these results are doubtful; see the notes after them.", "values": {"refractive_index_at_long_wavelengths": 3.39, "electronic_permittivity": 11.5, "refractive_index_at_589_nm": 4.39, "refractive_index_at_589_nm_by_polarisation": {"across c": 4.85, "along c": 3.33}, "birefringence_at_long_wavelengths": 0.684, "birefringence_at_589_nm": 1.52, "abbe_number": null, "onset_of_direct_absorption_at_1_per_μm_eV": 1.81, "onset_above_band_gap_eV": 0.78, "onset_of_direct_absorption_at_10_per_μm_eV": 1.85, "direct_absorption_at_589_nm_per_μm": 14, "efficiency_of_an_ideal_solar_cell_0.5_μm_thick_by_direct_absorption_percent": 12.8}, "structure": {"cell": {"a": 3.5, "c": 13.586}, "sites": [["Li", "2a", 0, 0, 0], ["Ta", "2b", 0, 0, 0.25], ["Se", "4f", "1/3", "2/3", 0.1279]], "relaxed_in": "r²SCAN", "starting_structure": "a calculated one from the Open Quantum Materials Database"}, "ground_state": {"method": "r²SCAN", "program": "dft", "energy_above_hull_meV_per_atom": 0, "magnetic_order": "none"}, "notes_on_the_results": {"notes": ["Every transition is moved up by 0.26 eV, which makes the least direct gap 1.81 eV, as in HSE06. The band gap in HSE06 is 1.03 eV, and without phonons nothing is absorbed between the two.", "The transition across r²SCAN's least direct gap, at H, is allowed: its Kane energy 2|p|²/m is 3.69 eV, as a mean over polarisations (5.5 across c and 0.00 along c). Several states lie at each end, and the Kane energy is summed over those at one end.", "Some polarisation reaches 1 per μm at 1.81 eV, and at 2.15 eV all of them do, a spread of 0.34 eV. By axis, it is first reached at 1.81 eV across c and 2.15 eV along c.", "Up to 9 eV, the mean ε₂, smoothed by 0.1 eV, has peaks of 18 at 2.5 eV and 12 at 5.1 eV.", "Light of 589 nm lies above the direct gap, so the index there is the real part of a complex one, which we haven't tested and which can change fast with the wavelength. The mean index doesn't rise from 656 nm to 486, where it is 4.40 and 3.63, so it has no Abbe number.", "Sunlight (AM1.5G) offers 46.4 mA/cm² above the band gap of 1.03 eV, of which a film 500 nm thick on a mirror, with no reflection at its front, absorbs 19.4 by direct transitions. With only the radiative loss of a perfect absorber with that gap, a film's efficiency would be 12.8%. With so indirect a gap a real film also absorbs with a phonon's help, as silicon does, and could be far more efficient.", "Spin–orbit coupling, which is left out, narrows the least direct gap by 0.25 eV, and may move the onsets by as much.", "The remaining notes are on the crystal's structure and ground state.", "At its size, the gap in r²SCAN is typically 20 to 40% too narrow, by our tests, and can be under half the real one."]}, "run_times": {"this_property": ["HSE06 single point with band energies (8 atoms, 128 k-points, bands at 3 k-points): 21 s on 16 vCPUs (AMD EPYC).", "HSE06 single point (8 atoms, 128 k-points): 15 s on 16 vCPUs (AMD EPYC).", "r²SCAN single point with independent-particle optics (8 atoms, 300 k-points, 88 bands, k·p interpolation between the k-points): 48 s on 4 vCPUs (Intel Xeon).", "r²SCAN single point with independent-particle optics (8 atoms, 300 k-points, 1 k-point for the optics, 23 empty bands): 15 s on 4 vCPUs (Intel Xeon).", "Together these used 14 vCPU-minutes."]}}